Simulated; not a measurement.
{"formula": "Zr3Co8Al", "space_group": "P3m1", "property": "plasma frequency and Fermi velocity", "method": {"name": "r²SCAN", "program": "The DFT code and BoltzTraP2 26.3.1", "known_error": "In our tests on 28 metals, its plasma frequencies missed the measured ones by 13% in the median and were mostly too high, most of all in the magnets Fe and FeSn, at 1.7 and 2.6 times the measured."}, "notes": ["BoltzTraP2 interpolated the bands from 220 irreducible k-points. The sums over the Fermi surface are at 300 K, without spin–orbit coupling. The plasma frequency is Drude's, unscreened. All electrons are taken to have one mean free path λ, which isn't calculated. Correlations that make electrons heavier are left out.", "These are the figures of the magnetic order that is given, and can change much with that order.", "The remaining notes are on the crystal's structure and ground state.", "r²SCAN puts the magnetic metals Cr, Fe and Co too low in energy beside many of their compounds, so one that has been made can seem unstable, most of all where that element is among its competing phases.", "r²SCAN can give a metal moments that are too large, or that the real one lacks, and can choose the wrong order."], "caution": "The crystal's structure or ground state is in some doubt; see the notes after the results.", "values": {"plasma_frequency_eV": 1.3, "rms_fermi_velocity_1e5_m_per_s": 1.04, "resistivity_times_mean_free_path_1e-16_ohm_m2": 33.7, "lowest_plasma_frequency_eV": 0.88, "highest_plasma_frequency_eV": 1.46, "resistivity_times_mean_free_path_along_best_axis_1e-16_ohm_m2": 27.4, "resistivity_times_mean_free_path_along_worst_axis_1e-16_ohm_m2": 62.4}, "structure": {"cell": {"a": 4.809, "c": 8.113}, "sites": [["Zr", "1a", 0, 0, 0], ["Zr", "1a", 0, 0, 0.3802], ["Zr", "1b", "1/3", "2/3", 0.5253], ["Co", "1c", "2/3", "1/3", 0.4404], ["Co", "1c", "2/3", "1/3", 0.9409], ["Co", "3d", 0.4981, 0.5019, 0.1896], ["Co", "3d", 0.8352, 0.1648, 0.6981], ["Al", "1b", "1/3", "2/3", 0.8861]], "relaxed_in": "r²SCAN", "starting_structure": "a guess, made by putting other elements into another crystal's structure, and relaxing or resizing it with learned potentials"}, "ground_state": {"method": "r²SCAN", "program": "dft", "energy_above_hull_meV_per_atom": 76, "magnetic_order": "antiferromagnetic", "kind_of_order_is_decided_in_this_method": false}, "notes_on_the_results": {"notes": ["The plasma frequency is 1.46 eV in the ab plane and 0.88 along c, with a root mean square of 1.30. On their own k-mesh, these sums have 0.81 states per eV and atom at the Fermi level.", "The resistivity times λ is 27.4 × 10⁻¹⁶ Ω m² in the ab plane and 62.4 along c, with a harmonic mean of 33.7.", "The remaining notes are on the crystal's structure and ground state.", "Another structure of this formula, one from the Materials Project in space group R3m, lies 11 meV per atom below the crystal.", "The magnetic order is undecided, since the lowest states are too close to rank with confidence."]}, "run_times": {"this_property": ["r²SCAN single point with band energies, 7 runs (24 atoms, 400 k-points, spin-polarised): from 61 s (bands at 36 k-points) to 2.9 min (bands at 160 k-points) on 16 vCPUs (AMD EPYC), summing to 15 min.", "BoltzTraP2, band interpolation and Boltzmann transport, 3 runs (24 atoms, 30 bands): from 5 s (36 irreducible k-points) to 6 s (220 irreducible k-points) on 4 vCPUs (AMD EPYC), summing to 17 s.", "Together these used 4.0 vCPU-hours."]}}